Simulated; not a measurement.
{"material": "amorphous Hf₀.₇Al₀.₃O₁.₃₅N₀.₃₄ on InP", "family": "amorphous insulators on silicon, germanium and other cubic channels", "design": {"channel": "InP", "host": "Hf", "guest": "Al", "share": 0.3, "nitrogen": 0.2}, "what": "one periodic stack of amorphous Hf₀.₇Al₀.₃O₁.₃₅N₀.₃₄ and InP(001), with two interfaces", "formula": "Al17Hf39In48N21O84P40", "method": "A stack is periodic, with two abrupt interfaces on InP(001), and has no native oxide, interlayer, hydrogen or fixed charge. Both of the channel's faces end in In. The insulator has just enough extra anions to take the electrons of the faces' cut bonds. The insulator was melted and quenched between the faces by the learned potential PET-MAD, with every mass set to 25 u, under restraints that keep the channel whole, its back bonds free of anions, the anions apart and the film unpolarised. Then r²SCAN relaxed it for up to about eight steps at one k-point, with the channel's inner planes held, and lined up the two sides by the potentials at their atoms. The insulator's edges are medians over 6 cells of the glass alone, which PET-MAD quenched and r²SCAN relaxed. They are from PBE0 with 1/ε∞ of exact exchange, in one snapshot of PET-MAD's zero-point and 300 K vibrations. The channel's edges are HSE06's at r²SCAN's lattice, with the valence edge raised as spin–orbit coupling raises r²SCAN's. The code is our DFT code, but for the channel's lattice and spin–orbit shift and the glass's ε∞, which are VASP's.", "check_against_measurements": {"summary": "This method failed its check, against internal photoemission from one group on 12 channels and photoemission from seven groups on silicon. Between channels, a change in the insulator's conduction edge over the channel's valence edge was 0.68 eV off (root mean square), where 0.5 was allowed and predicting no change gives 0.70. A change of insulator was 0.69 eV off for electrons, against 0.64, and 0.87 for holes, against 0.92. Without silica, both were about twice as far off as predicting no change. Against internal photoemission, the conduction edges of insulators other than silica lay 0.5 eV too low on silicon, on average, and 0.5 eV too high on germanium. Barriers for holes were 0.7 eV too high on average, and Al₂O₃'s and HfO₂'s on silicon 0.9 to 2.3 eV too high. Nine of the alloy channels weren't compared, SiGe among them. The channel's gap, which the barrier for electrons subtracts, is unchecked, as are the density, the permittivity and the bonds.", "properties": {}}, "caveats": ["The potential feels no long-range field, and it sets where the ions near the interface end up, and so the interface's dipole. Melting eight pairs again in r²SCAN moved their mean barriers by up to 0.7 eV, and the standard errors leave that out.", "A stack has a gap if r²SCAN gives it over 0.3 eV at its one k-point. The others are averaged in, and the mean is unsound if they are the majority.", "By our own rule, a cell is partly crystallised if its cations' strongest Bragg peak is over half a perfect crystal's. Glassy ones have 0.15 to 0.4 of it, and some lie between.", "The hybrid's gaps of these glasses can miss those of real films by about 2 eV either way. Silica's is 9.9 eV against a measured 8.9 (Afanas'ev and Stesmans, 2000)."], "this_stack": {"electron_barrier_ev": 2.216, "hole_barrier_ev": 1.352, "r2scan_gap_at_one_k_point_ev": 1.296}, "mean_of_all_stacks": {"electron_barrier_ev": 2.353, "hole_barrier_ev": 1.218, "percent_with_a_gap": 90.0}, "partly_crystallised": false, "strongest_bragg_peak_of_the_cations": 0.207, "mean_atom_of_the_channel_faces": {"bonds_to_insulator_anions": 2.375, "bonds_to_insulator_cations": 0.438, "bonds_along_the_face": 0.0, "share_with_under_four_bonds": 0.062}, "largest_force_left_ev_angstrom": 0.123, "quench_ps": 13.8, "structure_from_learned_potential": {"lattice_angstrom": [[11.81, 0.0, 0.0], [0.0, 11.81, 0.0], [0.0, 0.0, 31.829]], "sites_fractional": [["In", 0.9817, 0.9822, 0.4538], ["In", 0.3043, 0.2825, 0.4751], ["In", 0.0071, 0.4985, 0.4517], ["In", 0.2267, 0.7331, 0.4696], ["In", 0.5515, 0.0392, 0.4683], ["In", 0.7902, 0.2648, 0.4651], ["In", 0.514, 0.5206, 0.4532], ["In", 0.7559, 0.7474, 0.4574], ["P", 0.1436, 0.3606, 0.4205], ["P", 0.387, 0.1306, 0.4264], ["P", 0.1295, 0.8687, 0.4159], ["P", 0.3694, 0.6425, 0.4174], ["P", 0.6349, 0.3716, 0.4183], ["P", 0.8798, 0.1313, 0.4125], ["P", 0.6247, 0.8818, 0.4187], ["P", 0.8812, 0.6307, 0.4104], ["In", 0.0091, 0.2546, 0.3698], ["In", 0.2536, 0.0033, 0.3732], ["In", 0.006, 0.7556, 0.3673], ["In", 0.253, 0.5023, 0.3724], ["In", 0.5034, 0.2531, 0.372], ["In", 0.7504, 0.0022, 0.3699], ["In", 0.5002, 0.7571, 0.3707], ["In", 0.7501, 0.4992, 0.37], ["P", 0.125, 0.125, 0.3247], ["P", 0.375, 0.375, 0.3247], ["P", 0.125, 0.625, 0.3247], ["P", 0.375, 0.875, 0.3247], ["P", 0.625, 0.125, 0.3247], ["P", 0.875, 0.375, 0.3247], ["P", 0.625, 0.625, 0.3247], ["P", 0.875, 0.875, 0.3247], ["In", 0.0, 0.0, 0.2783], ["In", 0.25, 0.25, 0.2783], ["In", 0.0, 0.5, 0.2783], ["In", 0.25, 0.75, 0.2783], ["In", 0.5, 0.0, 0.2783], ["In", 0.75, 0.25, 0.2783], ["In", 0.5, 0.5, 0.2783], ["In", 0.75, 0.75, 0.2783], ["P", 0.125, 0.375, 0.2319], ["P", 0.375, 0.125, 0.2319], ["P", 0.125, 0.875, 0.2319], ["P", 0.375, 0.625, 0.2319], ["P", 0.625, 0.375, 0.2319], ["P", 0.875, 0.125, 0.2319], ["P", 0.625, 0.875, 0.2319], ["P", 0.875, 0.625, 0.2319], ["In", 0.0, 0.25, 0.1855], ["In", 0.25, 0.0, 0.1855], ["In", 0.0, 0.75, 0.1855], ["In", 0.25, 0.5, 0.1855], ["In", 0.5, 0.25, 0.1855], ["In", 0.75, 0.0, 0.1855], ["In", 0.5, 0.75, 0.1855], ["In", 0.75, 0.5, 0.1855], ["P", 0.125, 0.125, 0.1391], ["P", 0.375, 0.375, 0.1391], ["P", 0.125, 0.625, 0.1391], ["P", 0.375, 0.875, 0.1391], ["P", 0.625, 0.125, 0.1391], ["P", 0.875, 0.375, 0.1391], ["P", 0.625, 0.625, 0.1391], ["P", 0.875, 0.875, 0.1391], ["In", 0.0055, 0.0007, 0.0922], ["In", 0.2467, 0.2526, 0.0902], ["In", 0.0086, 0.4935, 0.0919], ["In", 0.249, 0.7522, 0.0917], ["In", 0.5007, 0.9995, 0.0888], ["In", 0.7522, 0.2442, 0.0922], ["In", 0.5061, 0.4944, 0.0919], ["In", 0.7493, 0.7469, 0.0914], ["P", 0.1431, 0.3914, 0.0409], ["P", 0.3704, 0.1302, 0.0419], ["P", 0.1325, 0.8837, 0.0431], ["P", 0.387, 0.6308, 0.0479], ["P", 0.6288, 0.3641, 0.0442], ["P", 0.8848, 0.1287, 0.0428], ["P", 0.635, 0.8754, 0.0432], ["P", 0.8716, 0.6064, 0.0462], ["In", 0.9933, 0.2808, 0.0015], ["In", 0.2716, 0.9947, 0.9883], ["In", 0.9852, 0.7537, 0.0093], ["In", 0.3183, 0.5201, 0.9864], ["In", 0.4989, 0.2578, 0.9936], ["In", 0.7975, 0.9756, 0.9981], ["In", 0.5131, 0.7397, 0.9946], ["In", 0.754, 0.481, 0.9936], ["Hf", 0.6141, 0.6032, 0.7998], ["Hf", 0.9816, 0.8564, 0.918], ["Hf", 0.5702, 0.9585, 0.7227], ["Hf", 0.0559, 0.3675, 0.7043], ["Al", 0.4082, 0.2211, 0.9018], ["O", 0.8425, 0.9027, 0.4836], ["O", 0.3118, 0.1788, 0.7693], ["N", 0.9141, 0.4681, 0.7317], ["N", 0.311, 0.6544, 0.6543], ["Hf", 0.0658, 0.4034, 0.833], ["O", 0.0788, 0.715, 0.7022], ["O", 0.5481, 0.2204, 0.8047], ["O", 0.0914, 0.0313, 0.5022], ["Hf", 0.9864, 0.0775, 0.5532], ["Al", 0.7372, 0.8294, 0.9302], ["O", 0.5917, 0.7833, 0.9287], ["O", 0.4425, 0.607, 0.5387], ["N", 0.8261, 0.8208, 0.8829], ["Hf", 0.8394, 0.3766, 0.8993], ["Hf", 0.4528, 0.7412, 0.8931], ["O", 0.034, 0.4143, 0.8942], ["O", 0.4636, 0.9814, 0.6731], ["Al", 0.9333, 0.1757, 0.6362], ["O", 0.774, 0.6636, 0.6684], ["N", 0.4901, 0.1521, 0.9415], ["Hf", 0.291, 0.989, 0.7672], ["O", 0.7952, 0.2129, 0.7852], ["Hf", 0.4135, 0.6056, 0.6066], ["O", 0.6936, 0.04, 0.8394], ["Al", 0.3652, 0.4619, 0.5407], ["N", 0.9629, 0.531, 0.5596], ["Hf", 0.521, 0.0527, 0.8284], ["Al", 0.1512, 0.3651, 0.924], ["O", 0.363, 0.9365, 0.5229], ["Hf", 0.5269, 0.9853, 0.9342], ["O", 0.6952, 0.9744, 0.9427], ["O", 0.9684, 0.8888, 0.5633], ["O", 0.1492, 0.5181, 0.7127], ["O", 0.0463, 0.7072, 0.8836], ["O", 0.42, 0.3713, 0.7421], ["Hf", 0.7742, 0.5041, 0.6962], ["Hf", 0.7989, 0.3716, 0.7817], ["Hf", 0.8116, 0.5304, 0.53], ["Hf", 0.8998, 0.6692, 0.8517], ["O", 0.1908, 0.0434, 0.8163], ["O", 0.4472, 0.6206, 0.7566], ["Hf", 0.097, 0.8907, 0.6114], ["O", 0.4506, 0.4315, 0.5887], ["Hf", 0.9267, 0.4055, 0.6018], ["O", 0.092, 0.7148, 0.6097], ["O", 0.7034, 0.8901, 0.7626], ["Hf", 0.6463, 0.4216, 0.5992], ["O", 0.9771, 0.2366, 0.6817], ["O", 0.1027, 0.2337, 0.8487], ["O", 0.5871, 0.2632, 0.5616], ["Al", 0.554, 0.3116, 0.7586], ["N", 0.7791, 0.4174, 0.6416], ["Hf", 0.6478, 0.7123, 0.6281], ["O", 0.9007, 0.1894, 0.8847], ["Al", 0.3781, 0.0339, 0.6321], ["N", 0.86, 0.8242, 0.968], ["Hf", 0.1167, 0.632, 0.5509], ["Hf", 0.7432, 0.1923, 0.5563], ["O", 0.5409, 0.5807, 0.6564], ["O", 0.4634, 0.0451, 0.5861], ["O", 0.8183, 0.7045, 0.52], ["O", 0.4482, 0.4154, 0.9589], ["Al", 0.211, 0.9428, 0.5291], ["O", 0.2856, 0.8115, 0.8946], ["N", 0.5676, 0.7891, 0.6952], ["O", 0.0908, 0.2418, 0.9465], ["O", 0.0768, 0.9247, 0.7569], ["N", 0.4696, 0.9298, 0.8759], ["O", 0.1009, 0.7674, 0.9562], ["O", 0.8895, 0.1862, 0.517], ["Hf", 0.2789, 0.9687, 0.871], ["Al", 0.9992, 0.846, 0.7172], ["O", 0.8839, 0.3767, 0.9636], ["Hf", 0.2663, 0.4423, 0.7593], ["O", 0.8552, 0.4359, 0.4784], ["O", 0.331, 0.2967, 0.5428], ["O", 0.2268, 0.0404, 0.9252], ["Hf", 0.3527, 0.4629, 0.8809], ["N", 0.1747, 0.7894, 0.5295], ["Al", 0.2102, 0.9437, 0.6877], ["O", 0.6874, 0.048, 0.6876], ["O", 0.9033, 0.0311, 0.8196], ["O", 0.7236, 0.2762, 0.8632], ["N", 0.6326, 0.4281, 0.8012], ["O", 0.6136, 0.5926, 0.9764], ["N", 0.6598, 0.5962, 0.5778], ["Hf", 0.3378, 0.6978, 0.8015], ["O", 0.8586, 0.8838, 0.6906], ["N", 0.2242, 0.5042, 0.9293], ["O", 0.1511, 0.0192, 0.5738], ["N", 0.7773, 0.1646, 0.6273], ["O", 0.2281, 0.3262, 0.7036], ["O", 0.3839, 0.4373, 0.4859], ["O", 0.8058, 0.0297, 0.5622], ["O", 0.2551, 0.5419, 0.5696], ["Al", 0.535, 0.636, 0.7112], ["O", 0.1031, 0.372, 0.7685], ["N", 0.2704, 0.4038, 0.8235], ["N", 0.4782, 0.7744, 0.6048], ["O", 0.1196, 0.5914, 0.4882], ["Al", 0.5651, 0.4981, 0.9372], ["N", 0.3751, 0.1254, 0.8571], ["O", 0.2886, 0.8538, 0.8096], ["O", 0.4976, 0.7088, 0.8293], ["O", 0.5025, 0.5599, 0.8916], ["O", 0.9136, 0.7262, 0.744], ["Hf", 0.794, 0.8961, 0.8236], ["O", 0.3053, 0.6247, 0.8589], ["Hf", 0.3538, 0.2164, 0.7088], ["O", 0.9627, 0.0323, 0.6227], ["O", 0.6692, 0.1438, 0.4968], ["O", 0.5321, 0.1972, 0.717], ["Al", 0.4693, 0.8983, 0.5613], ["O", 0.0078, 0.5703, 0.8138], ["O", 0.3727, 0.6764, 0.9468], ["Hf", 0.0335, 0.6014, 0.7529], ["Hf", 0.394, 0.8108, 0.6651], ["Al", 0.8084, 0.1529, 0.8388], ["Al", 0.037, 0.9517, 0.8124], ["O", 0.0729, 0.9138, 0.6734], ["Hf", 0.1947, 0.6784, 0.9152], ["Hf", 0.0454, 0.1202, 0.9032], ["O", 0.6896, 0.3535, 0.7229], ["Hf", 0.2593, 0.2205, 0.8266], ["O", 0.7514, 0.6972, 0.8125], ["N", 0.2725, 0.9173, 0.6344], ["Hf", 0.7963, 0.9838, 0.6429], ["O", 0.0465, 0.4629, 0.6457], ["N", 0.4667, 0.9908, 0.7724], ["O", 0.2131, 0.606, 0.7758], ["O", 0.2981, 0.8566, 0.7198], ["O", 0.2786, 0.3022, 0.901], ["O", 0.9476, 0.8238, 0.8142], ["Hf", 0.7566, 0.7601, 0.7265], ["O", 0.255, 0.071, 0.708], ["N", 0.6702, 0.6036, 0.738], ["O", 0.0744, 0.9559, 0.8708], ["O", 0.9024, 0.3749, 0.8295], ["O", 0.6345, 0.62, 0.4862], ["Hf", 0.1452, 0.6152, 0.6594], ["O", 0.5916, 0.8316, 0.5335], ["O", 0.4806, 0.3389, 0.8762], ["O", 0.3579, 0.1813, 0.6413], ["O", 0.7392, 0.851, 0.608], ["Hf", 0.8115, 0.8627, 0.5448], ["Al", 0.5768, 0.6751, 0.5349], ["Hf", 0.4409, 0.247, 0.5897], ["N", 0.7755, 0.3747, 0.5591], ["Hf", 0.6717, 0.2283, 0.6764], ["O", 0.4232, 0.905, 0.9733], ["O", 0.978, 0.014, 0.9426], ["O", 0.9871, 0.2406, 0.5902], ["Al", 0.5962, 0.3224, 0.8427], ["O", 0.8338, 0.5398, 0.881], ["O", 0.5611, 0.2973, 0.6387], ["O", 0.6894, 0.419, 0.9308]]}, "structure_after_r2scan": {"lattice_angstrom": [[11.81, 0.0, 0.0], [0.0, 11.81, 0.0], [0.0, 0.0, 31.829]], "sites_fractional": [["In", 0.9718, 0.9757, 0.4562], ["In", 0.2963, 0.2799, 0.4767], ["In", 0.0017, 0.4939, 0.4539], ["In", 0.2165, 0.7285, 0.4749], ["In", 0.5525, 0.042, 0.4649], ["In", 0.7871, 0.2605, 0.4674], ["In", 0.5069, 0.5149, 0.455], ["In", 0.7497, 0.7424, 0.4606], ["P", 0.1394, 0.3583, 0.4217], ["P", 0.3831, 0.1308, 0.4266], ["P", 0.1251, 0.8652, 0.4189], ["P", 0.3632, 0.6409, 0.4203], ["P", 0.6331, 0.3702, 0.4199], ["P", 0.8759, 0.1281, 0.4141], ["P", 0.6229, 0.8778, 0.4195], ["P", 0.8777, 0.6287, 0.4128], ["In", 0.006, 0.2512, 0.3705], ["In", 0.2504, 0.9997, 0.3743], ["In", 0.0036, 0.7529, 0.3684], ["In", 0.2506, 0.5006, 0.3732], ["In", 0.5024, 0.253, 0.3724], ["In", 0.7485, 0.9995, 0.3701], ["In", 0.4956, 0.7532, 0.3716], ["In", 0.7481, 0.4975, 0.3707], ["P", 0.125, 0.125, 0.3247], ["P", 0.375, 0.375, 0.3247], ["P", 0.125, 0.625, 0.3247], ["P", 0.375, 0.875, 0.3247], ["P", 0.625, 0.125, 0.3247], ["P", 0.875, 0.375, 0.3247], ["P", 0.625, 0.625, 0.3247], ["P", 0.875, 0.875, 0.3247], ["In", 0.0, 0.0, 0.2783], ["In", 0.25, 0.25, 0.2783], ["In", 0.0, 0.5, 0.2783], ["In", 0.25, 0.75, 0.2783], ["In", 0.5, 0.0, 0.2783], ["In", 0.75, 0.25, 0.2783], ["In", 0.5, 0.5, 0.2783], ["In", 0.75, 0.75, 0.2783], ["P", 0.125, 0.375, 0.2319], ["P", 0.375, 0.125, 0.2319], ["P", 0.125, 0.875, 0.2319], ["P", 0.375, 0.625, 0.2319], ["P", 0.625, 0.375, 0.2319], ["P", 0.875, 0.125, 0.2319], ["P", 0.625, 0.875, 0.2319], ["P", 0.875, 0.625, 0.2319], ["In", 0.0, 0.25, 0.1855], ["In", 0.25, 0.0, 0.1855], ["In", 0.0, 0.75, 0.1855], ["In", 0.25, 0.5, 0.1855], ["In", 0.5, 0.25, 0.1855], ["In", 0.75, 0.0, 0.1855], ["In", 0.5, 0.75, 0.1855], ["In", 0.75, 0.5, 0.1855], ["P", 0.125, 0.125, 0.1391], ["P", 0.375, 0.375, 0.1391], ["P", 0.125, 0.625, 0.1391], ["P", 0.375, 0.875, 0.1391], ["P", 0.625, 0.125, 0.1391], ["P", 0.875, 0.375, 0.1391], ["P", 0.625, 0.625, 0.1391], ["P", 0.875, 0.875, 0.1391], ["In", 0.0031, 0.0021, 0.0926], ["In", 0.244, 0.2544, 0.0906], ["In", 0.0065, 0.4952, 0.0921], ["In", 0.2459, 0.7541, 0.0923], ["In", 0.5002, 0.9985, 0.0887], ["In", 0.7497, 0.2461, 0.0929], ["In", 0.5038, 0.4954, 0.0922], ["In", 0.7453, 0.7505, 0.091], ["P", 0.1396, 0.3928, 0.0414], ["P", 0.364, 0.127, 0.044], ["P", 0.1256, 0.8818, 0.0441], ["P", 0.3798, 0.6293, 0.05], ["P", 0.6222, 0.3611, 0.0457], ["P", 0.8801, 0.1293, 0.0446], ["P", 0.6327, 0.8784, 0.0426], ["P", 0.8633, 0.6033, 0.0479], ["In", 0.9841, 0.2827, 0.004], ["In", 0.2615, 0.9928, 0.9907], ["In", 0.9741, 0.7527, 0.0117], ["In", 0.3057, 0.5186, 0.9888], ["In", 0.4892, 0.2547, 0.9956], ["In", 0.8017, 0.9818, 0.9951], ["In", 0.5039, 0.7384, 0.9973], ["In", 0.7426, 0.4809, 0.9955], ["Hf", 0.5941, 0.5981, 0.8022], ["Hf", 0.9658, 0.8491, 0.9196], ["Hf", 0.5531, 0.9559, 0.7257], ["Hf", 0.0363, 0.3598, 0.7073], ["Al", 0.3908, 0.2153, 0.9039], ["O", 0.8315, 0.8992, 0.487], ["O", 0.2958, 0.1698, 0.7719], ["N", 0.8956, 0.462, 0.7356], ["N", 0.2941, 0.6483, 0.659], ["Hf", 0.0448, 0.3962, 0.8355], ["O", 0.0601, 0.7076, 0.7054], ["O", 0.5302, 0.215, 0.8076], ["O", 0.0742, 0.0252, 0.5062], ["Hf", 0.9696, 0.0717, 0.5567], ["Al", 0.7216, 0.8248, 0.9335], ["O", 0.5752, 0.7809, 0.9323], ["O", 0.4267, 0.6027, 0.5417], ["N", 0.809, 0.814, 0.8861], ["Hf", 0.8215, 0.3704, 0.9024], ["Hf", 0.4347, 0.7374, 0.8962], ["O", 0.0181, 0.4092, 0.897], ["O", 0.4438, 0.9778, 0.6772], ["Al", 0.9125, 0.1706, 0.6397], ["O", 0.7557, 0.6577, 0.6713], ["N", 0.4727, 0.1462, 0.944], ["Hf", 0.2723, 0.982, 0.7698], ["O", 0.7763, 0.2065, 0.7898], ["Hf", 0.3943, 0.6004, 0.6102], ["O", 0.676, 0.0336, 0.8436], ["Al", 0.3517, 0.4587, 0.5429], ["N", 0.9449, 0.5275, 0.5639], ["Hf", 0.5035, 0.0473, 0.831], ["Al", 0.1356, 0.3596, 0.9262], ["O", 0.3396, 0.924, 0.5281], ["Hf", 0.5144, 0.9814, 0.9369], ["O", 0.6831, 0.9716, 0.9446], ["O", 0.9479, 0.8832, 0.5682], ["O", 0.1294, 0.5108, 0.7164], ["O", 0.0264, 0.7014, 0.8865], ["O", 0.4012, 0.364, 0.7456], ["Hf", 0.756, 0.4983, 0.6992], ["Hf", 0.7798, 0.3643, 0.7843], ["Hf", 0.7969, 0.5249, 0.5315], ["Hf", 0.8799, 0.6627, 0.8543], ["O", 0.1685, 0.0375, 0.8188], ["O", 0.4324, 0.6168, 0.7599], ["Hf", 0.0799, 0.8816, 0.614], ["O", 0.4353, 0.4264, 0.5912], ["Hf", 0.908, 0.4003, 0.6052], ["O", 0.0759, 0.7063, 0.6134], ["O", 0.6864, 0.8856, 0.7659], ["Hf", 0.6282, 0.4166, 0.6015], ["O", 0.9512, 0.2307, 0.6861], ["O", 0.0847, 0.2269, 0.8535], ["O", 0.5711, 0.2539, 0.5657], ["Al", 0.5354, 0.3039, 0.7607], ["N", 0.7582, 0.4079, 0.6452], ["Hf", 0.6297, 0.7079, 0.6309], ["O", 0.8811, 0.187, 0.8895], ["Al", 0.3606, 0.0279, 0.6348], ["N", 0.8459, 0.817, 0.9706], ["Hf", 0.0993, 0.6241, 0.5543], ["Hf", 0.7281, 0.1891, 0.5585], ["O", 0.5231, 0.5758, 0.6598], ["O", 0.4472, 0.0355, 0.5893], ["O", 0.8048, 0.7001, 0.5237], ["O", 0.4356, 0.4106, 0.9642], ["Al", 0.1898, 0.9371, 0.5324], ["O", 0.2684, 0.8073, 0.8988], ["N", 0.5506, 0.7849, 0.6989], ["O", 0.0765, 0.2362, 0.9497], ["O", 0.0561, 0.9204, 0.7595], ["N", 0.4499, 0.9259, 0.8799], ["O", 0.0861, 0.7625, 0.9585], ["O", 0.8776, 0.1829, 0.5202], ["Hf", 0.2606, 0.9628, 0.8741], ["Al", 0.9798, 0.8398, 0.72], ["O", 0.8704, 0.3735, 0.9667], ["Hf", 0.2472, 0.4353, 0.762], ["O", 0.8511, 0.431, 0.4817], ["O", 0.3146, 0.2946, 0.5451], ["O", 0.2088, 0.0339, 0.9287], ["Hf", 0.335, 0.4575, 0.8829], ["N", 0.1492, 0.7845, 0.5337], ["Al", 0.1898, 0.9379, 0.6905], ["O", 0.6718, 0.0454, 0.6909], ["O", 0.8866, 0.029, 0.8249], ["O", 0.7032, 0.2689, 0.8674], ["N", 0.6161, 0.424, 0.805], ["O", 0.5996, 0.5881, 0.9795], ["N", 0.6424, 0.5912, 0.5815], ["Hf", 0.3198, 0.6935, 0.804], ["O", 0.8393, 0.878, 0.6937], ["N", 0.2087, 0.4988, 0.9324], ["O", 0.1323, 0.013, 0.5777], ["N", 0.7569, 0.1601, 0.6292], ["O", 0.2089, 0.3186, 0.7073], ["O", 0.3807, 0.4307, 0.489], ["O", 0.7891, 0.026, 0.5644], ["O", 0.2401, 0.5364, 0.5734], ["Al", 0.5187, 0.6308, 0.7139], ["O", 0.0841, 0.363, 0.7719], ["N", 0.251, 0.3967, 0.8263], ["N", 0.4579, 0.7685, 0.609], ["O", 0.1137, 0.5814, 0.4923], ["Al", 0.5492, 0.4926, 0.9405], ["N", 0.3558, 0.1193, 0.8595], ["O", 0.2686, 0.8484, 0.8139], ["O", 0.4782, 0.7028, 0.8331], ["O", 0.4834, 0.5539, 0.8956], ["O", 0.8952, 0.7209, 0.7479], ["Hf", 0.7777, 0.8919, 0.8265], ["O", 0.2864, 0.6206, 0.8617], ["Hf", 0.3348, 0.209, 0.7112], ["O", 0.9427, 0.0278, 0.627], ["O", 0.6589, 0.146, 0.4981], ["O", 0.5143, 0.1897, 0.7202], ["Al", 0.4507, 0.8899, 0.5645], ["O", 0.9883, 0.5635, 0.8168], ["O", 0.356, 0.6722, 0.9501], ["Hf", 0.0155, 0.596, 0.756], ["Hf", 0.3765, 0.8054, 0.6687], ["Al", 0.7894, 0.1477, 0.8433], ["Al", 0.0201, 0.9506, 0.815], ["O", 0.0539, 0.9034, 0.6759], ["Hf", 0.1772, 0.6722, 0.917], ["Hf", 0.0259, 0.1158, 0.9064], ["O", 0.6702, 0.3476, 0.7264], ["Hf", 0.2395, 0.2127, 0.8285], ["O", 0.7319, 0.6921, 0.8159], ["N", 0.2544, 0.9119, 0.6382], ["Hf", 0.778, 0.9787, 0.6459], ["O", 0.0261, 0.4551, 0.6494], ["N", 0.4482, 0.981, 0.7763], ["O", 0.1957, 0.5992, 0.7794], ["O", 0.2769, 0.851, 0.7234], ["O", 0.2631, 0.2974, 0.9045], ["O", 0.9312, 0.8223, 0.8182], ["Hf", 0.7387, 0.7554, 0.7294], ["O", 0.2344, 0.0651, 0.7111], ["N", 0.6535, 0.5974, 0.7411], ["O", 0.0564, 0.9525, 0.875], ["O", 0.8811, 0.3692, 0.8334], ["O", 0.6259, 0.6112, 0.49], ["Hf", 0.128, 0.6078, 0.663], ["O", 0.5756, 0.8231, 0.5377], ["O", 0.4629, 0.3334, 0.8791], ["O", 0.3399, 0.1753, 0.6439], ["O", 0.7197, 0.847, 0.6116], ["Hf", 0.7925, 0.859, 0.5476], ["Al", 0.5623, 0.6676, 0.5374], ["Hf", 0.4228, 0.2432, 0.5926], ["N", 0.7592, 0.3721, 0.5619], ["Hf", 0.6535, 0.2248, 0.6784], ["O", 0.4135, 0.9041, 0.9779], ["O", 0.9536, 0.0101, 0.9464], ["O", 0.9679, 0.2361, 0.5943], ["Al", 0.5783, 0.3173, 0.8454], ["O", 0.8177, 0.5353, 0.8853], ["O", 0.5401, 0.2937, 0.6421], ["O", 0.6732, 0.4119, 0.9348]]}, "definitions": "The barrier for holes is the channel's valence edge less the insulator's, and that for electrons is the insulator's conduction edge less the channel's. By our own rule, the glass's valence edge passes over one filled level for every 20 anions, which in oxides usually puts it 0.2 to 0.7 eV under the highest, and with nitrogen can put it further. Its conduction edge passes over up to as many empty levels that are spread over fewer than ten atoms.", "run_times": ["r²SCAN and HSE06 on the channel's crystal in our DFT code (8 atoms): 28 s on 16 vCPUs (AMD EPYC).", "melt, quench and vibrations of the glass with PET-MAD, 6 runs (107 atoms): 1,385 to 3,462 s each on 4 vCPUs (AMD EPYC, Intel Xeon).", "r²SCAN relaxation of the glass in our DFT code, 6 runs (107 atoms): 176 to 462 s each on 16 vCPUs (AMD EPYC, Intel Xeon).", "levels of the glass in our DFT code, once with HSE06 and twice with dielectric-dependent PBE0, 6 runs (107 atoms): 370 to 725 s each on 16 vCPUs (AMD EPYC, Intel Xeon).", "melt and quench of the insulator on the channel with PET-MAD, 10 runs (249 atoms): 1,075 to 2,695 s each on 16 vCPUs (AMD EPYC, Intel Xeon).", "r²SCAN relaxation of the stack in our DFT code, 10 runs (249 atoms): 349 to 928 s each on 16 vCPUs (AMD EPYC, Intel Xeon)."]}